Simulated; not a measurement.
{"formula": "MnSn4Te5", "space_group": "I4", "property": "surface energy and band edges", "of": {"face": "(1 0 1)", "terminations": ["Te, with Mn at 0.35 Å beneath it as cut", "Sn, with Te at 0.40 Å beneath it as cut"]}, "method": {"name": "r²SCAN+rVV10 on a slab", "program": "dft"}, "notes": ["The cut breaks 12.2 Sn–Te (3.10 to 3.27 Å) and 3.5 Mn–Te (2.93 to 2.95 Å) bonds per nm², for the two new faces together.", "The slab's two sides differ, so its energy and stress are their means, and any pair of numbers is in the order of the terminations.", "The slab is bare and stoichiometric. A learned potential (PET-OMat) chose its cut.", "The values leave out spin–orbit coupling.", "The remaining notes are on the crystal's structure and ground state.", "r²SCAN+rVV10 can choose the wrong magnetic order, or give one to a crystal that really has none."], "caution": "Some of these results are doubtful; see the notes after them.", "structure": {"cell": {"a": 9.836, "c": 6.28}, "sites": [["Mn", "2a", 0, 0, 0], ["Sn", "8c", 0.0987, 0.299, 0.5208], ["Te", "2a", 0, 0, 0.5327], ["Te", "8c", 0.0948, 0.2834, 0.0279]], "relaxed_in": "r²SCAN+rVV10", "starting_structure": "a calculated one from the Alexandria database", "slab": {"atoms": 40, "thickness_A": 21.2, "surface_cell": {"a": 7.63, "b": 7.63, "gamma": 80.3}}}, "values": {"mean_surface_energy_J_per_m2": null, "ionisation_energy_eV": null, "electron_affinity_eV": null}, "ground_state": {"method": "r²SCAN+rVV10", "program": "dft", "energy_above_hull_meV_per_atom": 30, "magnetic_order": "antiferromagnetic"}, "notes_on_the_results": {"notes": ["As cut, the slab seems to have an electric field inside, from a polar cut or from charge that passes between its sides, and it wasn't relaxed. Another termination of this face needn't have one. Such a field tilts a slab's levels, and makes its energy depend on its thickness. So its figures are unreliable, and none is given as a value.", "The remaining notes are on the crystal's structure and ground state.", "The ground state's band edges weren't searched for again with spin–orbit coupling, so its gap with that may be too wide.", "Calculated moments can open a gap as narrow as this crystal's in one that is really a metal, as r²SCAN's do in TaSe₂, though a real gap may also be wider."], "on_the_method": {"known_error": "None applies, since it gives no value."}}, "run_times": {"this_property": ["The learned potential PET-OMat, first guess at the structure, which DFT may not use (20 atoms): 7 s on 4 vCPUs (AMD EPYC).", "The learned potential PET-OMat, screening and relaxations of candidate slabs, 5 runs: from 38 s (at most 96 atoms, 1 face) to 4.5 min (at most 96 atoms, 12 faces) on 16 vCPUs, summing to 10 min.", "r²SCAN+rVV10 single point, 32 runs (spin-polarised): from 36 s (20 atoms, 4×4×4 k-mesh) to 14 min (100 atoms, 9 k-points, cell with vacuum) on 16 vCPUs (Intel Xeon), summing to 2.4 h.", "r²SCAN+rVV10 single point, 2 runs (120 atoms, spin-polarised, cell with vacuum): 18 min (6 k-points) and 88 min (20 k-points) on 32 vCPUs (Intel Xeon).", "r²SCAN+rVV10 relaxation in a fixed cell, 12 runs (spin-polarised, cell with vacuum): from 87 s (40 atoms, 6 k-points, 5 steps) to 10 min (100 atoms, 4 k-points, 5 steps) on 16 vCPUs (Intel Xeon), summing to 51 min.", "r²SCAN+rVV10 single point with band energies, 8 runs (spin-polarised): from 14 s (20 atoms, 18 k-points, bands at 1 k-point) to 33 min (120 atoms, 6 k-points, bands at 14 k-points, cell with vacuum) on 16 vCPUs (Intel Xeon), summing to 2.0 h.", "HSE06 single point with band energies (20 atoms, 18 k-points, bands at 12 k-points, spin-polarised): 2.1 min on 32 vCPUs (Intel Xeon).", "PBEsol+U single point (20 atoms, 6 k-points, spin-polarised): 20 s on 4 vCPUs (AMD EPYC).", "HSE06 single point (20 atoms, 18 k-points, spin-polarised): 8.7 min on 32 vCPUs (AMD EPYC).", "HSE06 single point with band energies, 2 runs (20 atoms, 18 k-points, spin-polarised): 5.0 min (bands at 14 k-points) and 5.0 min (bands at 15 k-points) on 32 vCPUs (AMD EPYC).", "HSE06 single point, 5 runs (spin-polarised, cell with vacuum): from 14 min to 25 min (both of those: 60 atoms, 4 k-points) on 16 vCPUs (Intel Xeon), summing to 95 min.", "Together these used 180 vCPU-hours.", "These runs were for 9 cuts of its faces together."]}}